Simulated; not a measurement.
{"formula": "BaIrTeO6", "space_group": "P312", "property": "dielectric response", "method": {"name": "r²SCAN finite displacements for the vibrations and the Born charges, by forces and Berry phases, and HSE06 perturbation theory for the electronic permittivity, at 0 K, in its magnetic order and averaged over that order's domains", "program": "dft", "known_error": "In our tests of this method on magnetic insulators in which HSE06 gave a value, most of them with a U, the electronic permittivity was typically 5% from the measured one (12 crystals, whose mean errors reached 10%), and the static one typically 7% (15, many measured at room temperature, whose mean errors reached 21%), but no tested crystal had a moment on a 4d or 5d metal."}, "notes": ["Perturbation theory here doesn't take r²SCAN with spin, so the electronic permittivity is HSE06's, on the same structure.", "The indices and the reflectance, at normal incidence, hold well below the gap and above the vibrations, and the polarisability is by Clausius and Mossotti's relation. A single permittivity is a mean over directions, and the single index and the reflectance follow from the mean electronic permittivity. The principal indices are listed lowest first, and the birefringence is their spread.", "Tensors have x along a and y in the plane of a and b, and a Born tensor is that of the atom at its site's listed position, with a row for each direction of the field.", "The listed frequencies are harmonic, at Γ and transverse, with each degenerate set given once. Stability away from Γ wasn't calculated.", "The static permittivity is for a cell that keeps its shape, so it leaves out any part from a piezoelectric strain.", "The values leave out spin–orbit coupling.", "The remaining notes are on the crystal's structure and ground state.", "The magnetic orders were compared without spin–orbit coupling, which is strong on Ir, and can change which is lowest.", "r²SCAN can choose the wrong magnetic order, or give one to a crystal that really has none."], "caution": "Some of these results are doubtful; see the notes after them.", "structure": {"cell": {"a": 5.282, "c": 5.788}, "sites": [["Ba", "1a", 0, 0, 0], ["Ir", "1d", "1/3", "2/3", 0.5], ["Te", "1f", "2/3", "1/3", 0.5], ["O", "6l", 0.3815, 0.0069, 0.6884]], "relaxed_in": "r²SCAN", "starting_structure": "a calculated one from the Alexandria database"}, "values": {"static_permittivity": 9.84, "electronic_permittivity": 3.9, "ionic_permittivity": 5.94, "refractive_index": 1.98, "principal_refractive_indices": [1.743, 2.083, 2.083], "birefringence": 0.34, "reflectance_below_the_gap": 0.108, "electronic_polarisability_Å3_per_formula_unit": 16.4, "static_permittivity_tensor": [[11.1, 0, 0], [0, 11.1, 0], [0, 0, 7.41]], "electronic_permittivity_tensor": [[4.34, 0, 0], [0, 4.34, 0], [0, 0, 3.04]], "born_charges_e": [{"site": "Ba", "mean": 2.97, "tensor": [[2.55, 0, 0], [0, 2.55, 0], [0, 0, 3.82]]}, {"site": "Ir", "mean": 2.87, "tensor": [[3.42, 0, 0], [0, 3.42, 0], [0, 0, 1.78]]}, {"site": "Te", "mean": 4.68, "tensor": [[5.8, 0, 0], [0, 5.8, 0], [0, 0, 2.44]]}, {"site": "O", "mean": -1.75, "tensor": [[-1.47, 0.55, 0.57], [0.04, -2.45, -0.3], [0.54, -0.16, -1.34]]}], "infrared_active_frequencies_cm-1": [89, 113, 177, 215, 243, 285, 298, 464, 528, 544, 549, 608, 656], "permittivity_that_each_adds": [1.87, 1.15, 0.01, 0.1, 0.04, 0.06, 0.68, 1.63, 0.0, 0.06, 0.06, 0.25, 0.02], "other_optical_frequencies_cm-1": [281, 564, 672], "highest_polar_longitudinal_frequency_cm-1": 684}, "ground_state": {"method": "r²SCAN", "program": "dft", "energy_above_hull_meV_per_atom": 25, "magnetic_order": "ferromagnetic", "kind_of_order_is_decided_in_this_method": false}, "notes_on_the_results": {"notes": ["Of the 5.94 that the ions add to the mean permittivity, 1.87 comes from the vibration at 89 cm⁻¹ (kinetic energy 75% Ba and 12% Ir), 1.63 from that at 464 cm⁻¹ (90% O) and 1.15 from that at 113 cm⁻¹ (66% Ba, 19% Ir and 14% O). The polar vibrations' mean frequency, weighted by what each adds and taken over inverse squares, is 131 cm⁻¹.", "The lowest optical vibration's kinetic energy is 75% Ba and 12% Ir, and the highest one's 100% O.", "Where the gap without exact exchange is narrow or closed, as it is here, HSE06's electronic permittivity can be far off.", "Whether it has a gap depends on its magnetic state, since it is a metal in at least one other that was tried.", "For comparison, the crystal was relaxed again and calculated wholly in PBEsol, with a U of 2.5 eV on Ir. Its volume there is 1.2% smaller. Its gap on the k-mesh is then 0.73 eV. That gives a mean electronic permittivity of 4.85 and a static one of 11.1, with the lowest vibration at 89 cm⁻¹. That relaxation, and any run in PBEsol with phonons or Berry phases, count in this record's times, but not in its values.", "The remaining notes are on the crystal's structure and ground state.", "The magnetic order is undecided, since an order that lay near or below parallel spins in rougher runs has no final run on this structure.", "A distortion to a lower symmetry strains the crystal by up to 0.9% and shifts atoms by up to 0.07 Å, which is averaged out in the structure that is given.", "Without a U, the gap in r²SCAN of a compound with moments on an open d shell can be several times too narrow."]}, "run_times": {"this_property": ["r²SCAN finite-difference Γ-point phonons with their ground state (18 atoms, 147 k-points, spin-polarised): 41 min on 16 vCPUs (Intel Xeon).", "r²SCAN single point with Berry-phase polarisation, 55 runs (18 atoms, 175 k-points, spin-polarised): 28 s to 1.9 min each on 16 vCPUs, summing to 51 min.", "HSE06 single point (18 atoms, 36 k-points, spin-polarised): 2.6 min on 16 vCPUs (Intel Xeon).", "HSE06 DFPT permittivity and Born charges with their ground state (18 atoms, 36 k-points, further k-points of its own for the field's response, spin-polarised): 19 min on 32 vCPUs (Intel Xeon).", "PBEsol+U single point, 2 runs (36 atoms, 18 k-points, spin-polarised): 43 to 48 s each on 4 vCPUs (AMD EPYC).", "PBEsol+U single point, 2 runs (spin-polarised): 20 s (18 atoms, 147 k-points) and 62 s (36 atoms, 96 k-points) on 16 vCPUs (AMD EPYC).", "PBEsol+U search for the lowest filling of the orbitals (36 atoms, 9 k-points, spin-polarised, light settings): 3.5 min on 4 vCPUs (AMD EPYC).", "PBEsol+U relaxation, 2 runs (36 atoms, spin-polarised): 59 s (75 k-points, 2 steps) and 1.9 min (45 k-points, 11 steps) on 16 vCPUs (AMD EPYC).", "PBEsol+U single point with band energies, 3 runs (18 atoms, 147 k-points, spin-polarised): from 23 s (bands at 17 k-points) to 42 s (bands at 145 k-points) on 16 vCPUs (AMD EPYC), summing to 91 s.", "PBEsol+U DFPT Γ-point phonons, permittivity and Born charges with their ground state (18 atoms, 147 k-points, further k-points of its own for the field's response, spin-polarised): 6.6 min on 16 vCPUs (Intel Xeon).", "Together these used 39 vCPU-hours."]}}